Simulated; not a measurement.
{"formula": "MnZn3", "space_group": "Pm-3m", "property": "magnetocrystalline anisotropy and orbital moments", "method": {"name": "r²SCAN with spin–orbit coupling, in the projected form, by second variation, summed by tetrahedra", "program": "dft", "known_error": "On 20 ferromagnetic metals in our tests, given their measured structures and orders, it had the measured easy direction for 16 and the anisotropy constant within a factor of two for 10, but another order can reverse its sign. r²SCAN has no unique form for spins that can tilt. On 60 random magnets with small cells, in the DFT code but with smearing, older PAW data and coarser k-meshes, the spin–orbit part in its multicollinear form, which we trust less, differed from the projected form's by a median of 21%, and had the other sign for 6. In the projected form, second variation came within 10% of self-consistent runs for 56 of the 58 of those that had both."}, "notes": ["The anisotropy is for 0 K, and includes the dipolar energy. We haven't tested the orbital moments against measurements.", "The remaining notes are on the crystal's structure and ground state.", "r²SCAN can give a metal moments that are too large, or that the real one lacks, and can choose the wrong order."], "structure": {"cell": {"a": 3.809}, "sites": [["Mn", "1a", 0, 0, 0], ["Zn", "3c", 0, 0.5, 0.5]], "relaxed_in": "r²SCAN", "starting_structure": "a measured one from the Crystallography Open Database"}, "values": {"anisotropy_constant_MJ_per_m3": 0.44, "anisotropy_energy_meV_per_magnetic_atom": 0.15, "easy_axis": "a", "direction_is_clear_of_the_k_point_error": true, "orbital_moments_μB": {"spins along a": {"Mn": 0.011}, "spins along b": {"Mn": 0.008}}}, "ground_state": {"method": "r²SCAN", "program": "dft", "energy_above_hull_meV_per_atom": 0, "magnetic_order": "antiferromagnetic"}, "notes_on_the_results": {"notes": ["In the calculated order, spins are opposed in 2/3 of the Mn–Mn pairs at 3.81 Å and in 2/3 at 5.39 Å. The real crystal's pattern can be another.", "Spin–orbit coupling is added to the collinear state by second variation. In r²SCAN the spin moments within atomic spheres are Mn ±3.57 μB.", "The easy axis is a. Spins at right angles to it, along b, cost 0.150 meV per magnetic atom more, so K = 0.44 MJ/m³, to within about 0.01 from the k-points and how they are summed. The order has less symmetry than the crystal, and this is for the domain whose spins are reversed by the shortest step along b and kept by that along a.", "In meV per magnetic atom, the energy along b less that along a is made of +0.104 from spin–orbit coupling in second variation with smearing, +0.002 from removing the smearing and +0.045 from the dipolar fields between the atoms (without a sample's shape). Half the change in each element's spin–orbit energy is Mn +0.070, Zn +0.033. That splits what two elements cause together equally between them, and would add up to the first part if second order were exact.", "Orbital moments are means over a site's atoms, projected on orthogonalised (Löwdin) atomic orbitals, in second variation, and positive where parallel to the atom's spin.", "The dipolar part is summed over the spin density of the run without spin–orbit coupling. It leaves out each atom's field on itself, taking an atom to be all the points that lie nearest to it. With touching spheres as the atoms, it would be +0.044 meV per magnetic atom, in place of +0.045.", "In its projected form, r²SCAN sees the spin density only along the direction that is being tested, so a tilt of the spins away from that direction has no exchange field.", "The finest k-mesh has 3,456 points. The directions' energies are summed on it by tetrahedra, which have no smearing but converge more slowly with the k-mesh. The density, the spin and orbital moments and the elements' shares have a Gaussian smearing of 0.1 eV. The PAW data and the cutoff, of 528 eV, are the defaults of the DFT code."]}, "run_times": {"this_property": ["r²SCAN single point (8 atoms, 432 k-points, spin-polarised): 13 s on 4 vCPUs (Intel Xeon).", "NumPy and SciPy, dipolar sum over the spin density: 3 s on 4 vCPUs (Intel Xeon).", "r²SCAN single point with force-theorem magnetic anisotropy, continued from the converged state (8 atoms, 432 k-points, 3,456-point k-mesh for the non-self-consistent bands, spin-polarised): 2.6 min on 4 vCPUs (Intel Xeon).", "Together these used 11 vCPU-minutes."]}}